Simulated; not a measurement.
{"formula": "Mg8Pt2Au", "space_group": "Immm", "property": "optical response and colour of a metal", "method": {"name": "r²SCAN", "program": "dft", "known_error": "In our tests on 21 metals, its reflectance near 633 nm missed the measured one by 4 percentage points in the median, but by 19 to 28 in copper, TiN and AuAl₂, and in an earlier test by 38 in VN."}, "notes": ["The spectrum is that of independent particles, without local fields or spin–orbit coupling. The free electrons' damping isn't calculated, but taken as 0.1 eV. The transitions between bands are smeared by 0.1 eV, and their lifetimes, which would smooth peaks and dips, are left out.", "A reflectance is a flat surface's at normal incidence, and the colour is that of its mirror reflection in daylight. They and ε are means over polarisations. The film is free-standing and has that mean ε, and the sunlight is AM1.5G. The sphere is far smaller than the wavelength, and a value for a range is a mean over photon energy. The dip is the lowest clear local minimum from 390 to 750 nm, and its place is only rough.", "The lowest plasmon is taken as the first energy at which ε₁ rises through zero with an ε₂ under 2, or under 5 if that zero is sharp. The strongest peak of energy loss can lie far higher. Over 8 eV ε₁ often grazes zero, so the plasmon can be many eV wide, and another zero could have counted. Its energy hasn't been tested against measurement."], "structure": {"cell": {"a": 4.404, "b": 7.261, "c": 12.701}, "sites": [["Mg", "4g", 0, 0.3087, 0], ["Mg", "4i", 0, 0, 0.1489], ["Mg", "8l", 0, 0.2186, 0.3398], ["Pt", "4j", 0.5, 0, 0.3117], ["Au", "2b", 0, 0.5, 0.5]], "relaxed_in": "r²SCAN", "starting_structure": "a calculated one from the Alexandria database"}, "values": {"unscreened_plasma_energy_of_free_electrons_eV": 5.71, "least_unscreened_plasma_energy_over_polarisations_eV": 4.84, "polarisation_of_plasmon_and_onset": "along a", "lowest_plasmon_eV": 12.62, "interband_onset_eV": null, "reflectance_percent": {"450 nm": 62, "550 nm": 56, "633 nm": 72, "650 nm": 74}, "permittivity_at_633_nm": {"ε1": -11, "ε2": 9.3}, "dip_in_reflectance": {"wavelength_nm": 520, "reflectance_percent": 52}, "interband_ε2": {"0.5 eV": 139, "0.75 eV": 58, "1 eV": 35, "1.25 eV": 22, "1.5 eV": 14, "2 eV": 8.8, "3 eV": 8.2, "5 eV": 3.0}, "plasmonic_quality_−ε1/ε2_at_633_nm": 1.2, "colour_CIELAB": {"L*": 81, "a*": 11, "b*": -1, "C*": 11}, "sunlight_absorbed_by_an_opaque_piece_percent": 26, "daylight_through_a_10_nm_film_percent": 37, "width_of_hyperbolic_range_eV": 0.0, "absorption_of_a_small_sphere_in_water_um2_per_um3": {"400 to 700 nm": 22, "700 to 1350 nm": 2.9}, "mean_interband_ε2_from_800_to_2500_nm": 45}, "ground_state": {"method": "r²SCAN", "program": "dft", "energy_above_hull_meV_per_atom": 29, "magnetic_order": "none"}, "notes_on_the_results": {"notes": ["The free electrons' plasma energy is 5.71 eV (6.4 along a, 5.8 along b and 4.8 along c). The plasmon is given for light polarised along a, where the crystal conducts best. With the transitions between bands, the lowest plasmon lies at 12.62 eV, where that polarisation's ε₁ rises through zero and ε₂, with the free electrons' part, is 0.93.", "Up to 8 eV, the mean ε₂ of the transitions between bands has a local peak of 14 at 2.6 eV. For light polarised along a, the ε₂ of the transitions between bands is already over 1 at 0.3 eV, the lowest energy that is looked at, so no onset is given. A clear window, in which it stays under 1 just above the plasmon, is looked for only where the plasmon lies under 5 eV.", "Between 0.5 and 5 eV, a small sphere of it in water absorbs with its most prominent peak at 2.27 eV, where its cross-section for each volume is 25 μm² per μm³ and ε is −5.0 + 8.4i for the polarisation that absorbs most. By 5 eV that cross-section has risen further, to 161. The sphere's plasmon needs ε₁ near −3.5 and a small ε₂."]}, "run_times": {"this_property": ["r²SCAN single point with independent-particle optics (11 atoms, 300 k-points, 150-point k-mesh for the optics, 140 bands, k·p interpolation between the k-points): 2.5 min on 4 vCPUs (Intel Xeon)."]}}